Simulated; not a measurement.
{"formula": "BaO", "space_group": "Fm-3m", "property": "the electronic and static permittivities, Born charges and optical vibrations at Γ", "method": {"name": "the dielectric response, starting from the crystal as relaxed in RPBE", "program": "our DFT code", "run_in": "RPBE", "as_run": ["Our DFT code calculated the response to a field and the vibrations at Γ by perturbation theory in RPBE, for the relaxed crystal."], "by_quantity": ["birefringence: RPBE, of the electrons alone, at long wavelengths; in size", "refractive index: RPBE, of the electrons alone, at long wavelengths"], "in_general": "Perturbation theory gives the electronic permittivity and, except in most magnets, the Born charges. Where it can't take the ground state's functional, another stands in. Harmonic vibrations give the ions' part. Against measurements, r²SCAN's electronic permittivity was typically 5% off (HSE06's 2%), at worst 31% high or 66% low, and the top frequency 3%. Across 120 crystals, r²SCAN's static permittivity was typically 4% off below 20, and 21% above. Our DFT code gives the electrons' response and force constants. A repeat uses VASP. Our own scripts take slopes where runs give only forces or Berry phases, impose symmetry and sum rules, find the modes, and apply Gonze and Lee's formulas."}, "notes": ["Our DFT code calculated the response to a field and the vibrations at Γ by perturbation theory in RPBE, for the relaxed crystal."], "caution": "Some of these results are doubtful; see the notes after them.", "structure": {"cell": {"a": 5.641}, "sites": [["Ba", "4a", 0, 0, 0], ["O", "4b", 0.5, 0.5, 0.5]], "relaxed_in": "RPBE", "starting_structure": "a measured one from the Crystallography Open Database"}, "values": {"electronic_permittivity": 4.11, "static_permittivity": null, "refractive_index": 2.027, "birefringence": 0, "lowest_optical_vibration_at_Γ_in_cm⁻¹": 48, "highest_vibration_at_Γ_without_the_longitudinal_shift_in_cm⁻¹": 48, "highest_vibration_at_Γ_with_the_longitudinal_shift_in_cm⁻¹": 373}, "notes_on_the_results": {"notes": ["Electronic permittivity ε∞, with the ions held: 4.11. Well below the gap and above the vibrations, the mean gives a refractive index of 2.027.", "Born charges in e, as means over directions: Ba +2.71, O −2.71.", "The static permittivity is too unsure to count as a result. It rests on a polar vibration so soft, at 48 cm⁻¹, that a small error in the forces would change it by more than a fifth. As calculated, the static permittivity would be 246.", "Optical vibrations at Γ, without the longitudinal shift, in cm⁻¹: 48* (×3). Those marked * are infrared-active. With the field that a long polar wave brings, the highest frequency in any direction is 373 cm⁻¹."], "on_the_method": {"caveats": ["The static permittivity is too unsure to count as a result. It rests on a polar vibration so soft, at 48 cm⁻¹, that a small error in the forces would change it by more than a fifth."]}}, "run_times": {"this_calculation": ["Our DFT code, RPBE DFPT Γ-point phonons, permittivity and Born charges with their ground state (2 atoms, 7×7×7 k-mesh, 8×8×8 k-mesh for the field's response in a reduced basis): 57 s on 4 vCPUs (Intel Xeon)."]}}